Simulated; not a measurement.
{"formula": "BaDy2O4", "space_group": "Pnma", "property": "phonon spectrum", "method": {"name": "harmonic phonons by finite displacements in r²SCAN", "program": "Our DFT code for the forces and phonopy 4.13 for the interpolation, with our own scripts for the force constants and sums", "known_error": "In our tests of r²SCAN on insulators without moments, the highest optical frequency at Γ, without any longitudinal shift, was typically 1.3% from the measured one (91 crystals) and the entropy at 298 K 1.2% (62), with nine in ten within about 6 and 4%, but one soft polar mode was 30% too low."}, "notes": ["The force constants are from frozen waves at 8 distinct wavevectors, on a superlattice that is at least 6 Å across.", "The LO–TO splitting is from Born charges and ε∞ found by perturbation theory in our DFT code with r²SCAN.", "The optical frequencies at Γ are without the shift of the longitudinal modes.", "On a superlattice under 10 Å across the displacements may be off by 5% or more, since it has few of the long waves on which they rest.", "The sums over the modes are given whether or not the crystal survives to each temperature, and leave out anharmonicity and thermal expansion.", "The sums also lack the part of the 4f electrons that are held in the core.", "An instability between the calculated wavevectors could be missed, as could a weak one to a uniform strain.", "The Debye temperature is that of a Debye spectrum with the same mean frequency, and can lie far from the usual one, which rests on the sound waves.", "The dispersion's lines are in the reciprocal axes of the conventional cell, and run from Γ up to the wave that doubles the primitive cell. A point with * is interpolated, which is least sure for the lowest branches, and can make a real mode imaginary. At ζ = 0 the longitudinal modes have their shift for that direction. On a superlattice under 10 Å across, a low mode with * can be off by half or more, as one was in our test of HfVGe.", "Wavevectors q are in the reciprocal axes of the conventional cell.", "Our tests of these vibrations against measurement had no crystal with a partly filled 4f shell in the core.", "The remaining notes are on the crystal's structure and ground state.", "Dy is calculated as trivalent, with its 4f electrons held in the core, so their moment and levels are left out. Its PAW file is pslibrary's, regenerated with an added f projector that was set by agreement with VASP.", "The gap in r²SCAN is usually too narrow, but the 4f levels that are left out, above all Pr's and Tb's, can really lie inside a wide gap, and make the real one narrower still."], "caution": "The crystal's structure or ground state is in some doubt; see the notes after the results.", "values": {"has_imaginary_modes": false, "highest_frequency_cm-1": 581, "optical_frequencies_at_gamma_cm-1": [50, 62, 66, 67, 68, 68, 68, 73, 76, 76, 78, 84, 86, 91, 91, 94, 97, 101, 101, 113, 120, 123, 128, 140, 147, 153, 159, 166, 169, 170, 174, 183, 185, 208, 210, 230, 234, 242, 247, 259, 262, 270, 270, 277, 277, 284, 285, 293, 310, 318, 322, 322, 326, 330, 340, 342, 355, 359, 372, 373, 377, 378, 383, 385, 387, 388, 408, 418, 424, 428, 457, 465, 475, 479, 537, 538, 543, 570, 573, 574, 579], "highest_longitudinal_frequency_at_gamma_cm-1": 581, "frequencies_at_zone_boundary_cm-1": {"q = (0, 0, 1/2)": [36, 36, 37, 37, 62, 62, 67, 67, 71, 71, 75, 75, 80, 80, 83, 83, 84, 84, 91, 91, 98, 98, 118, 118, 130, 130, 142, 142, 159, 159, 165, 165, 175, 175, 184, 184, 208, 208, 238, 238, 256, 256, 256, 256, 271, 271, 278, 278, 293, 293, 308, 308, 321, 321, 327, 327, 342, 342, 351, 351, 370, 370, 376, 376, 386, 386, 386, 386, 412, 412, 426, 426, 460, 460, 476, 476, 535, 535, 544, 544, 572, 572, 579, 579], "q = (1/2, 0, 0)": [40, 40, 43, 43, 58, 58, 69, 69, 73, 73, 76, 76, 78, 78, 84, 84, 86, 86, 97, 97, 98, 98, 118, 118, 123, 123, 138, 138, 151, 151, 170, 170, 174, 174, 190, 190, 204, 204, 228, 228, 253, 253, 262, 262, 272, 272, 275, 275, 298, 298, 317, 317, 318, 318, 329, 329, 341, 341, 363, 363, 372, 372, 384, 384, 387, 387, 388, 388, 391, 391, 421, 421, 460, 460, 477, 477, 536, 536, 544, 544, 571, 571, 578, 578], "q = (1/2, 0, 1/2)": [50, 50, 51, 51, 52, 52, 56, 56, 69, 69, 75, 75, 89, 89, 92, 92, 96, 96, 98, 98, 102, 102, 108, 108, 119, 119, 119, 119, 160, 160, 168, 168, 175, 175, 189, 189, 213, 213, 224, 224, 261, 261, 262, 262, 268, 268, 278, 278, 300, 300, 317, 317, 317, 317, 317, 317, 342, 342, 370, 370, 371, 371, 386, 386, 386, 386, 388, 388, 395, 395, 418, 418, 460, 460, 476, 476, 536, 536, 544, 544, 571, 571, 578, 578], "q = (0, 1/2, 1/2)": [75, 75, 79, 79, 84, 84, 87, 87, 110, 110, 114, 114, 119, 119, 120, 120, 123, 123, 132, 132, 136, 136, 141, 141, 152, 152, 164, 164, 190, 190, 191, 191, 203, 203, 205, 205, 213, 213, 224, 224, 239, 239, 245, 245, 290, 290, 296, 296, 310, 310, 322, 322, 329, 329, 337, 337, 356, 356, 368, 368, 375, 375, 385, 385, 395, 395, 401, 401, 403, 403, 417, 417, 429, 429, 431, 431, 512, 512, 516, 516, 521, 521, 533, 533], "q = (0, 1/2, 0)": [76, 76, 78, 78, 84, 84, 87, 87, 109, 109, 110, 110, 118, 118, 124, 124, 127, 127, 127, 127, 137, 137, 144, 144, 153, 153, 161, 161, 188, 188, 193, 193, 201, 201, 206, 206, 217, 217, 225, 225, 234, 234, 246, 246, 292, 292, 292, 292, 313, 313, 324, 324, 327, 327, 337, 337, 351, 351, 366, 366, 376, 376, 387, 387, 390, 390, 396, 396, 415, 415, 420, 420, 428, 428, 429, 429, 513, 513, 514, 514, 528, 528, 528, 528], "q = (1/2, 1/2, 1/2)": [77, 77, 77, 77, 84, 84, 84, 84, 113, 113, 113, 113, 121, 121, 121, 121, 127, 127, 127, 127, 139, 139, 139, 139, 157, 157, 157, 157, 189, 189, 189, 189, 205, 205, 205, 205, 220, 220, 220, 220, 241, 241, 241, 241, 301, 301, 301, 301, 312, 312, 312, 312, 328, 328, 328, 328, 365, 365, 365, 365, 378, 378, 378, 378, 396, 396, 396, 396, 417, 417, 417, 417, 426, 426, 426, 426, 512, 512, 512, 512, 530, 530, 530, 530], "q = (1/2, 1/2, 0)": [78, 78, 78, 78, 83, 83, 83, 83, 108, 108, 108, 108, 121, 121, 121, 121, 132, 132, 132, 132, 142, 142, 142, 142, 154, 154, 154, 154, 189, 189, 189, 189, 205, 205, 205, 205, 222, 222, 222, 222, 240, 240, 240, 240, 302, 302, 302, 302, 309, 309, 309, 309, 330, 330, 330, 330, 361, 361, 361, 361, 385, 385, 385, 385, 391, 391, 391, 391, 418, 418, 418, 418, 426, 426, 426, 426, 513, 513, 513, 513, 528, 528, 528, 528]}, "dispersion_cm-1": {"(ζ, 0, 0)": {"ζ = 0": [0, 0, 0, 50, 62, 66, 67, 68, 68, 68, 73, 76, 78, 78, 84, 86, 91, 91, 94, 97, 101, 101, 113, 120, 123, 128, 139, 153, 157, 159, 166, 170, 170, 174, 183, 185, 208, 210, 234, 236, 245, 247, 259, 262, 270, 270, 277, 284, 285, 293, 310, 317, 322, 322, 326, 330, 340, 342, 355, 359, 372, 373, 377, 378, 383, 385, 387, 388, 397, 408, 424, 428, 454, 465, 475, 479, 534, 538, 543, 546, 570, 573, 574, 579], "ζ = 1/4*": [21, 22, 39, 51, 58, 62, 62, 67, 70, 70, 72, 76, 77, 78, 85, 86, 90, 93, 95, 100, 100, 105, 110, 111, 126, 133, 136, 139, 158, 159, 166, 168, 173, 174, 187, 187, 203, 217, 217, 237, 249, 257, 259, 260, 269, 270, 277, 281, 293, 296, 313, 317, 319, 321, 328, 328, 341, 342, 358, 366, 371, 372, 372, 383, 384, 385, 387, 388, 396, 403, 423, 424, 456, 463, 475, 478, 535, 537, 543, 545, 570, 572, 576, 579], "ζ = 1/2": [40, 40, 43, 43, 58, 58, 69, 69, 73, 73, 76, 76, 78, 78, 84, 84, 86, 86, 97, 97, 98, 98, 118, 118, 123, 123, 138, 138, 151, 151, 170, 170, 174, 174, 190, 190, 204, 204, 228, 228, 253, 253, 262, 262, 272, 272, 275, 275, 298, 298, 317, 317, 318, 318, 329, 329, 341, 341, 363, 363, 372, 372, 384, 384, 387, 387, 388, 388, 391, 391, 421, 421, 460, 460, 477, 477, 536, 536, 544, 544, 571, 571, 578, 578]}, "(0, ζ, 0)": {"ζ = 0": [0, 0, 0, 50, 62, 66, 67, 68, 68, 68, 73, 76, 76, 78, 84, 86, 91, 91, 94, 97, 101, 101, 113, 119, 123, 128, 139, 147, 153, 159, 166, 169, 170, 174, 183, 185, 208, 210, 230, 234, 242, 259, 262, 270, 270, 277, 277, 283, 285, 293, 310, 317, 322, 322, 326, 330, 340, 342, 355, 359, 372, 373, 377, 378, 379, 385, 387, 388, 408, 418, 424, 428, 457, 465, 475, 479, 537, 538, 539, 543, 570, 573, 574, 579], "ζ = 1/4*": [57, 58, 72, 74, 76, 86, 88, 91, 91, 92, 100, 105, 108, 111, 116, 117, 118, 122, 123, 127, 132, 138, 140, 142, 149, 151, 153, 156, 158, 161, 168, 168, 170, 177, 177, 183, 202, 208, 225, 229, 245, 255, 265, 267, 279, 280, 306, 310, 323, 326, 330, 331, 336, 341, 344, 344, 351, 351, 353, 357, 366, 367, 372, 375, 387, 396, 399, 409, 410, 412, 423, 425, 433, 447, 452, 453, 503, 512, 515, 529, 534, 535, 539, 540], "ζ = 1/2": [76, 76, 78, 78, 84, 84, 87, 87, 109, 109, 110, 110, 118, 118, 124, 124, 127, 127, 127, 127, 137, 137, 144, 144, 153, 153, 161, 161, 188, 188, 193, 193, 201, 201, 206, 206, 217, 217, 225, 225, 234, 234, 246, 246, 292, 292, 292, 292, 313, 313, 324, 324, 327, 327, 337, 337, 351, 351, 366, 366, 376, 376, 387, 387, 390, 390, 396, 396, 415, 415, 420, 420, 428, 428, 429, 429, 513, 513, 514, 514, 528, 528, 528, 528]}, "(0, 0, ζ)": {"ζ = 0": [0, 0, 0, 50, 62, 66, 67, 68, 68, 68, 73, 76, 76, 78, 84, 86, 91, 91, 94, 97, 101, 101, 113, 119, 127, 128, 145, 147, 153, 159, 166, 169, 170, 175, 183, 185, 208, 210, 230, 234, 242, 247, 262, 270, 270, 277, 277, 284, 285, 293, 310, 317, 322, 322, 326, 330, 340, 342, 349, 355, 359, 372, 373, 378, 383, 385, 387, 388, 408, 418, 424, 428, 457, 462, 475, 479, 533, 537, 543, 544, 570, 574, 579, 581], "ζ = 1/4*": [19, 19, 35, 47, 54, 61, 65, 69, 70, 74, 74, 78, 79, 80, 81, 86, 86, 91, 93, 95, 100, 102, 105, 117, 132, 135, 137, 144, 157, 160, 163, 168, 173, 175, 184, 185, 208, 210, 234, 236, 247, 250, 263, 266, 266, 278, 278, 279, 289, 294, 307, 317, 319, 322, 322, 337, 341, 341, 342, 355, 369, 371, 372, 378, 384, 385, 387, 387, 409, 416, 425, 427, 458, 462, 475, 478, 534, 536, 543, 544, 570, 576, 576, 581], "ζ = 1/2": [36, 36, 37, 37, 62, 62, 67, 67, 71, 71, 75, 75, 80, 80, 83, 83, 84, 84, 91, 91, 98, 98, 118, 118, 130, 130, 142, 142, 159, 159, 165, 165, 175, 175, 184, 184, 208, 208, 238, 238, 256, 256, 256, 256, 271, 271, 278, 278, 293, 293, 308, 308, 321, 321, 327, 327, 342, 342, 351, 351, 370, 370, 376, 376, 386, 386, 386, 386, 412, 412, 426, 426, 460, 460, 476, 476, 535, 535, 544, 544, 572, 572, 579, 579]}}, "density_of_states": {"bin_width_cm-1": 40, "percent_of_modes": [0, 7, 14, 12, 8, 6, 5, 7, 10, 11, 7, 3, 3, 6, 1]}, "mean_frequency_cm-1": 265, "mean_frequency_by_element_cm-1": {"Ba": 113, "Dy": 140, "O": 365}, "debye_temperature_of_the_mean_frequency_K": 508, "widest_gap_cm-1": 19, "branch_groups": [{"branches": 76, "range_cm-1": [0, 479], "kinetic_energy_percent": {"O": 53, "Dy": 31, "Ba": 16}}, {"branches": 8, "range_cm-1": [498, 581], "kinetic_energy_percent": {"O": 98}}], "zero_point_energy_meV_per_atom": 49.2, "vibrational_free_energy_meV_per_atom": {"50 K": 49, "100 K": 46, "200 K": 33, "298 K": 11, "600 K": -96, "1000 K": -295}, "vibrational_entropy_J_per_K_mol_atoms": {"50 K": 2.2, "100 K": 7.5, "200 K": 17.6, "298 K": 25.5, "600 K": 41.4, "1000 K": 53.8}, "isochoric_heat_capacity_J_per_K_mol_atoms": {"50 K": 4.7, "100 K": 10.8, "200 K": 18.2, "298 K": 21.3, "600 K": 23.9, "1000 K": 24.6}, "isochoric_specific_heat_at_298_K_J_per_g_K": 0.283, "mean_on_site_force_constant_N_per_m": {"Ba": 121, "Dy": 230, "O": 136}, "rms_displacement_along_one_axis_at_298_K_Å": {"Ba": 0.079, "Dy": 0.065, "O": 0.081}, "rms_displacement_along_one_axis_at_0_K_Å": {"Ba": 0.035, "Dy": 0.03, "O": 0.057}, "rms_displacement_by_axis_at_298_K_Å": {"Ba": {"a": 0.077, "b": 0.076, "c": 0.084}, "Dy": {"a": 0.068, "b": 0.061, "c": 0.066}, "O": {"a": 0.084, "b": 0.075, "c": 0.083}}}, "structure": {"cell": {"a": 10.405, "b": 3.453, "c": 12.108}, "sites": [["Ba", "4c", 0.2471, 0.25, 0.149], ["Dy", "4c", 0.0742, 0.25, 0.389], ["Dy", "4c", 0.0777, 0.25, 0.8908], ["O", "4c", 0.0704, 0.25, 0.5744], ["O", "4c", 0.2902, 0.25, 0.8408], ["O", "4c", 0.3841, 0.25, 0.5181], ["O", "4c", 0.4817, 0.25, 0.2828]], "relaxed_in": "r²SCAN", "starting_structure": "a calculated one from the Materials Project"}, "ground_state": {"method": "r²SCAN", "program": "our DFT code", "energy_above_hull_meV_per_atom": 0, "magnetic_order_without_4f_moments": "none"}, "notes_on_the_results": {"notes": ["The zone's boundary is listed only where a wave doubles the cell. The softest mode there has 59% of its kinetic energy on Dy and 31% on Ba, and moves the atoms mostly along b.", "The remaining notes are on the crystal's structure and ground state.", "Learned potentials relaxed some other structures of this formula and put them higher, and DFT didn't calculate them, so one may still be lower."]}, "run_times": {"this_property": ["Our DFT code, r²SCAN single point (28 atoms, 32 k-points): 32 s on 4 vCPUs (AMD EPYC).", "Our DFT code, r²SCAN single point, 114 runs: from 12 s (28 atoms, 32 k-points) to 33 s (56 atoms, 16 k-points) on 16 vCPUs (AMD EPYC), summing to 43 min.", "Our DFT code, r²SCAN DFPT permittivity and Born charges with their ground state (28 atoms, 24 k-points, 24-point k-mesh for the field's response in a reduced basis): 4.2 min on 16 vCPUs (AMD EPYC).", "phonopy, phonon spectrum and thermal properties from given force constants (28 atoms): 6 s on 4 vCPUs (AMD EPYC).", "phonopy, phonon density of states from given force constants (28 atoms): 3 s on 4 vCPUs (AMD EPYC).", "phonopy, phonon dispersion from given force constants (28 atoms): 2 s on 4 vCPUs (AMD EPYC).", "Together these used 13 vCPU-hours."]}}